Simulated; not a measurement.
{"formula": "RhPd5In2", "space_group": "Pbam", "property": "Bader charges", "method": {"name": "r²SCAN, with Bader's analysis of the density", "program": "our DFT code", "known_error": "In our tests on over 100 crystals, our DFT code's and VASP's mean charges of an element differed by 0.01 e in the median, and by about 0.3 e at most, in perchlorates, where our DFT code's match a calculation with all the electrons."}, "notes": ["A Bader charge is not an oxidation state: in a salt it's usually smaller, and in an alloy it also counts how the atoms share the space.", "Our own script averages the atoms' charges, and gives any maximum of the density on a bond between two like atoms of a non-metal or metalloid to those atoms.", "Electrons between the atoms, as in an electride, count as an atom's unless the density has a maximum there."], "structure": {"cell": {"a": 5.664, "b": 11.343, "c": 3.944}, "sites": [["Rh", "2a", 0, 0, 0], ["Pd", "2c", 0, 0.5, 0], ["Pd", "4g", 0.0009, 0.2497, 0], ["Pd", "4h", 0.2473, 0.1234, 0.5], ["In", "4h", 0.2493, 0.8752, 0.5]], "relaxed_in": "r²SCAN", "starting_structure": "a calculated one from the Alexandria database"}, "values": {"mean_charges_e": {"Rh": -0.25, "Pd": -0.29, "In": 0.84}, "mean_basin_volumes_Å3": {"Rh": 16.4, "Pd": 16.3, "In": 14.4}}, "ground_state": {"method": "r²SCAN", "program": "our DFT code", "energy_above_hull_meV_per_atom": 76, "magnetic_order": "none"}, "run_times": {"this_property": ["Our DFT code, r²SCAN single point with Bader charges (16 atoms, 324 k-points): 36 s on 16 vCPUs (Intel Xeon)."]}}